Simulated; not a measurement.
{"formula": "LaRhPt", "space_group": "Imma", "property": "electric field gradients and quadrupole couplings", "method": {"name": "r²SCAN", "program": "dft", "known_error": "These runs use's own PAW data, which differ from the ground state's."}, "notes": ["The gradients are for atoms at rest. Vzz is the tensor's principal value of largest size. A coupling is the size of eQVzz/h, for the isotope's tabulated quadrupole moment Q (Stone, IAEA, INDC(NDS)-0833, 2021).", "Spin–orbit coupling is left out, which can move the gradients at and beside Pt. In our tests it moved some heavy elements' by next to nothing, and Bi's in Bi₂Se₃ by over half.", "We haven't compared a gradient at Pt with measurement, so the known error doesn't cover it."], "caution": "Some of these results are doubtful; see the notes after them.", "structure": {"cell": {"a": 5.432, "b": 5.499, "c": 7.738}, "sites": [["La", "4e", 0, 0.25, 0.6259], ["Rh", "4a", 0, 0, 0], ["Pt", "4c", 0.25, 0.25, 0.25]], "relaxed_in": "r²SCAN", "starting_structure": "a calculated one from the Open Quantum Materials Database"}, "values": {"sites": {"La": {"Vzz_1e21_V_per_m2": -1.51, "asymmetry": 1.0, "isotope": "139La", "quadrupole_coupling_size_MHz": 7.5, "highest_NQR_line_MHz": 1.43}, "Rh": {"Vzz_1e21_V_per_m2": -8.71, "asymmetry": 0.03}, "Pt": {"Vzz_1e21_V_per_m2": -27.6, "asymmetry": 0.06, "Vzz_axis": "at 32° to its shortest bond (to Pt)"}}}, "ground_state": {"method": "r²SCAN", "program": "dft", "energy_above_hull_meV_per_atom": 0, "magnetic_order": "none"}, "notes_on_the_results": {"notes": ["Among the atoms of Pt, Vzz lies along 2 different directions.", "By Löwdin's projections in the DFT code, Pt's d orbitals hold 8.92 electrons, and dxy + dx²−y² − (dxz + dyz)/2 − dz² is +0.11, with z along the axis of Vzz. These counts move charge from anions to cations, so they compare only between sites with like neighbours, and to about 0.03 electron. A positive imbalance makes Vzz more positive, but uneven p orbitals, which aren't counted, often outweigh it.", "The gradient at Pt is what is left of large parts that cancel.", "At La and Rh, a coarser mesh of k-points may change the gradient by up to a quarter, or by 0.04 × 10²¹ V/m² where it is small.", "Where the asymmetry is near 1, Vzz's sign and axis say little."]}, "run_times": {"this_property": ["r²SCAN single point with electric field gradients (6 atoms, 15×15×15 k-mesh): 2.1 min on 4 vCPUs (Intel Xeon).", "r²SCAN single point with electric field gradients on a coarser k-mesh as a check (6 atoms, 12×12×12 k-mesh): 79 s on 4 vCPUs (Intel Xeon).", "r²SCAN single point (6 atoms, 9×9×9 k-mesh): 28 s on 4 vCPUs (AMD EPYC).", "Together these used 15 vCPU-minutes."]}}